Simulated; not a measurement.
{"formula": "Sc4RhIr2", "space_group": "R-3m", "property": "electron–phonon coupling and superconductivity", "method": {"name": "Harmonic phonons and their coupling to the electrons by linear response in r²SCAN, without spin–orbit coupling, and then the isotropic Eliashberg equations, with an assumed μ* of 0.13, the conventional value (arXiv:cond-mat/9604124), which we take at the phonons' root mean square energy", "program": "dft", "known_error": "In our tests on 39 superconductors it gave 0.3 to 5.5 times the measured transition temperature, and typically 1.3 times, on 20 its λ was typically 1.5 times the value inferred from experiment, and a few metals that hardly superconduct, or don't, got transitions of up to 12 K."}, "notes": ["The mesh of phonons stands for a supercell 13 Å wide. The electrons' smearing of 0.4 eV, with which the phonons were calculated, can hide a weak charge-density wave. For the sums over the Fermi surface, the phonons and their coupling were interpolated onto a much denser mesh.", "With an eighth of the points on the mesh for the Fermi surface, λ comes out within 1%. The full mesh's density of states is within 3% of the converged one. The phonons' own mesh wasn't refined. At q = (0, 0, 1.5) and q = (0.5, 0, 0.5) in the reciprocal axes of the cell that is given, where a distortion would double the primitive cell, the phonons are merely interpolated, so an instability there could be missed.", "Spin–orbit coupling is left out, which may matter with Ir.", "A transition temperature of zero means that none was found down to 0.1 K."], "structure": {"cell": {"a": 4.514, "c": 22.103}, "sites": [["Sc", "6c", 0, 0, 0.1269], ["Sc", "6c", 0, 0, 0.3778], ["Rh", "3a", 0, 0, 0], ["Ir", "6c", 0, 0, 0.2511]], "relaxed_in": "r²SCAN", "starting_structure": "a calculated one from the Alexandria database"}, "values": {"electron_phonon_coupling_lambda": 0.28, "lambda_by_the_element_that_moves": {"Sc": 0.16, "Rh": 0.03, "Ir": 0.1}, "three_lowest_branches_share_of_lambda_percent": 31, "most_strongly_coupled_share_of_the_zone_that_gives_half_of_lambda_percent": 44, "superconducting_temperature_K": 0.0, "superconducting_temperature_at_other_mu_star_K": {"0.10": 0, "0.16": 0}, "superconducting_temperature_anisotropic_K": 0.0, "sommerfeld_coefficient_with_phonon_enhancement_mJ_per_K2_per_mol_of_formula_units": 12, "states_of_both_spins_at_fermi_level_per_eV_per_atom": 0.59, "plasma_energy_eV": 3.7, "root_mean_square_fermi_speed_1e6_m_per_s": 0.41, "coupling_weighted_logarithmic_mean_phonon_energy_meV": 16, "coupling_weighted_root_mean_square_phonon_energy_meV": 21, "lambda_times_mean_square_phonon_energy_meV2": 120, "phonon_energy_below_which_half_of_lambda_lies_meV": 17, "highest_phonon_energy_meV": 38}, "ground_state": {"method": "r²SCAN", "program": "dft", "energy_above_hull_meV_per_atom": 6, "magnetic_order": "none"}, "run_times": {"this_property": ["r²SCAN single point, 2 runs (7 atoms): 7 s (64 k-points) and 25 s (864 k-points) on 4 vCPUs (Intel Xeon).", "r²SCAN relaxation (7 atoms, 256 k-points, 3 steps): 15 s on 4 vCPUs (Intel Xeon).", "r²SCAN DFPT electron–phonon coupling with its ground state, Boltzmann resistivity and Eliashberg equations (7 atoms, 432 k-points, 16-point q-mesh, 8,192-point fine k- and q-mesh): 8.4 min on 60 vCPUs (Intel Xeon).", "Together these used 8.5 vCPU-hours."]}}